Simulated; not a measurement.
{"material": "amorphous W₅₇Si₃₁Nb₁₂", "nominal_atomic_percent": {"Nb": 12.0, "Si": 31.0, "W": 57.0}, "how_its_cells_were_made": "The learned potential PET-MAD-S 1.6 cooled 6 melts of about 100 atoms (starting temperature 3000 to 3500 K) at 33 to 38 K/ps, with its pressure corrected to DFT's, to 45% of their starting temperature, and then to 300 K in a few ps. VASP, in r²SCAN at one k-point, without spin, then relaxed each glass's atoms and volume at 0 K. So fast a quench leaves more disorder than a real glass has, and the composition may really crystallise or unmix.", "cell": "Number 1 of 6. One cell's values scatter about the glass's.", "atoms_in_the_cell": {"Nb": 12, "Si": 31, "W": 57}, "structure": {"method": "A learned potential's quench, relaxed in r²SCAN by VASP.", "cubic_cell_side_angstrom": 11.544, "positions_angstrom": {"Nb": [[7.35, 0.09, 7.92], [8.97, 6.33, 3.96], [10.46, 1.97, 11.46], [0.47, 5.25, 11.45], [2.68, 4.85, 5.56], [1.16, 3.04, 7.18], [3.57, 8.45, 1.2], [5.04, 0.35, 4.37], [1.83, 7.82, 6.62], [9.38, 4.83, 11.08], [9.78, 2.64, 8.32], [7.14, 1.77, 3.2]], "Si": [[7.61, 11.53, 5.28], [8.5, 3.87, 4.01], [1.17, 7.79, 11.4], [5.58, 0.11, 1.74], [4.61, 4.94, 9.89], [10.4, 6.79, 1.78], [0.35, 6.2, 4.51], [6.37, 5.46, 4.61], [3.49, 3.84, 8.0], [4.03, 8.89, 7.43], [8.28, 9.17, 7.07], [4.79, 9.56, 10.55], [0.77, 3.24, 4.24], [1.88, 0.51, 6.92], [2.65, 1.34, 9.27], [4.72, 9.36, 3.57], [10.61, 11.43, 1.46], [1.09, 2.89, 0.8], [9.83, 0.17, 7.14], [7.23, 2.78, 7.76], [0.58, 5.7, 6.92], [8.57, 8.78, 4.68], [0.4, 3.34, 9.68], [6.84, 4.68, 11.38], [4.56, 4.21, 1.45], [1.02, 10.78, 4.24], [5.54, 6.73, 1.31], [8.43, 2.98, 1.24], [9.21, 0.28, 9.88], [2.29, 9.89, 11.1], [6.28, 2.28, 5.55]], "W": [[5.92, 2.31, 0.54], [2.24, 4.19, 2.49], [10.14, 7.55, 10.84], [11.33, 1.22, 5.53], [3.18, 5.95, 0.18], [10.46, 5.26, 8.63], [3.63, 1.89, 2.02], [7.91, 7.0, 0.61], [11.07, 8.53, 4.06], [6.07, 9.62, 5.84], [1.76, 10.11, 8.61], [1.39, 6.74, 2.2], [11.2, 10.11, 10.88], [5.18, 2.28, 9.31], [7.18, 10.34, 3.21], [3.2, 3.2, 11.05], [10.86, 4.32, 2.38], [6.63, 7.69, 3.41], [4.45, 6.4, 7.83], [3.98, 0.28, 11.27], [0.87, 1.17, 2.65], [6.51, 11.49, 10.51], [8.55, 7.16, 8.81], [4.12, 1.78, 6.78], [3.0, 10.92, 2.6], [6.86, 4.75, 2.32], [8.21, 9.47, 10.52], [3.13, 7.85, 9.66], [9.23, 9.14, 1.7], [9.87, 10.96, 3.83], [7.02, 5.03, 8.93], [8.37, 4.87, 6.59], [10.12, 9.68, 8.54], [6.45, 9.33, 0.93], [4.66, 3.53, 4.08], [2.27, 8.4, 3.96], [10.16, 7.4, 6.45], [10.01, 2.02, 3.12], [8.25, 0.32, 0.98], [6.22, 8.92, 8.59], [2.6, 1.65, 4.67], [10.6, 4.25, 5.52], [1.99, 5.47, 9.0], [0.76, 9.57, 1.8], [8.75, 2.06, 5.78], [5.56, 4.39, 6.67], [7.78, 2.42, 10.27], [4.47, 7.42, 5.34], [6.96, 7.09, 6.47], [0.14, 10.01, 6.42], [4.45, 11.16, 8.42], [4.03, 6.11, 3.11], [5.78, 7.18, 10.47], [3.24, 10.34, 5.63], [0.15, 0.72, 8.85], [0.29, 7.65, 8.85], [1.44, 0.62, 11.54]]}}, "density": {"method": "The volume that VASP's r²SCAN gave after the learned potential's quench.", "known_error": "Against 31 measured amorphous metals it was 3% high on average, and its root-mean-square error in a change was 9%.", "g_per_cm3": 13.5}, "resistivity": {"method": "Calculated by the Kubo–Greenwood formula, in r²SCAN without spin, by our plane-wave PAW DFT code, at 500 eV on a shifted 3×3×3 mesh. The formula's delta function is broadened to a half-width of 0.1 eV at 1/e of its height. The conductivity is averaged over the axes. The structure is VASP's relaxed one, with no thermal motion, so the temperature enters only by the Fermi function. Spin–orbit coupling, localisation beyond the cell, and a real sample's impurities, voids and surfaces are left out.", "known_error": "It narrowly missed our bar on 93 measured amorphous metals with under 40% of Mn, Fe and Co. It was about 10% low on average, and the root-mean-square error of the logarithm was 26% (32% among films), against 53% for one constant. By a split made afterwards, the 71 that are based on transition metals give 21% against 28%, with 83% of clearly different pairs in the right order, where our bar is 85%. All ten that measure over 300 µΩ cm came out at 0.4 to 0.7 of that. Only one of the 93 held nitrogen, and none was a boride or phosphide of an early transition metal.", "cautions": ["Some of these results are doubtful; see the notes after them."], "at_300_k_microohm_cm": 188.0, "at_other_broadenings_microohm_cm": {"0.05 eV": 205.0, "0.2 eV": 177.0, "0.4 eV": 164.0}, "notes_on_the_results": {"cautions": ["In this cell, the program found no broadening at which the conductivity is level at 300 K.", "Among the checked alloys that were calculated at 100 to 200 µΩ cm, one constant did as well as this method (22%), so a small difference from another such alloy may not be real."]}}, "density_of_states": {"method": "Our sums over the same levels, in r²SCAN without spin, by our plane-wave PAW DFT code, each broadened by exp(−x²/s²) with s = 0.15 eV, and counting both spins.", "known_error": "It wasn't checked against measurements. A measured Sommerfeld coefficient is larger than the bare one, by the electrons' coupling to vibrations and spins.", "at_the_fermi_level_per_ev_and_atom": 0.52}, "run_times": ["r²SCAN ground state and Kubo–Greenwood sums in our DFT code (100 atoms): 156 s on 16 vCPUs (AMD EPYC)."]}